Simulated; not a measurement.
{"formula": "MnRh5Zn4", "space_group": "P4/mmm", "property": "magnetic moments under pressure", "method": {"name": "r²SCAN, from cells of slightly less and more volume with the shape and atoms relaxed, at 0 K", "program": "dft", "known_error": "In our tests of r²SCAN on three strongly magnetic metals, the net moment's fall with pressure was within 12% of the measured one in two of them, but three times too small in YFe₂, and in 29 crystals whose d ln m/d ln V was 1 or more, another meta-GGA found no magnetic order in half, and typically differed by a factor of two in the rest."}, "notes": ["The remaining notes are on the crystal's structure and ground state.", "r²SCAN can give a metal moments that are too large, or that the real one lacks, and can choose the wrong order."], "structure": {"cell": {"a": 2.992, "c": 14.961}, "sites": [["Mn", "1a", 0, 0, 0], ["Rh", "1d", 0.5, 0.5, 0.5], ["Rh", "2h", 0.5, 0.5, 0.1015], ["Rh", "2h", 0.5, 0.5, 0.3008], ["Zn", "2g", 0, 0, 0.2025], ["Zn", "2g", 0, 0, 0.4008]], "relaxed_in": "r²SCAN", "starting_structure": "a calculated one from the Alexandria database"}, "values": {"log_moment_slope_with_log_volume": 0.71, "hydrostatic_bulk_modulus_GPa": 190}, "ground_state": {"method": "r²SCAN", "program": "dft", "energy_above_hull_meV_per_atom": 6, "magnetic_order": "antiferromagnetic"}, "notes_on_the_results": {"notes": ["With 2% less and more volume (steps of 0.02 in ln V), and the shape and atoms relaxed, in the same magnetic order, the pressure changes by +4.00 and −3.62 GPa, which is a bulk modulus of 190 GPa. Each 1% of volume changes a by 0.34% and c by 0.33%.", "The integral of the spin density's size, which is 0.45 μB per atom, changes by −1.43% when squeezed and by +1.41% when stretched, so d ln m/d ln V is 0.71."]}, "run_times": {"this_property": ["r²SCAN relaxation in a fixed cell, 8 runs (40 atoms, 180 k-points, spin-polarised): from 97 s (4 steps) to 4.8 min (3 steps) on 16 vCPUs, summing to 27 min."]}}